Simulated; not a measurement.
{"molecule": "SnCl2(OMe2)", "what": "The cross section and rate for the ionisation of dichloro(dimethyl ether)tin by electrons, with its polarisability, in the gas", "formula": "C2H6Cl2OSn", "ligands": {"OMe2": "dimethyl ether"}, "about": "Each species is calculated as one molecule in vacuum, in its lowest form found. Molecules are chosen to fill series, and some have never been made.", "series": ["The ions of MCl2(OMe2), in the gas", "The ions of SnCl2L (L neutral), in the gas"], "method": {"structure": "The lowest form found of the neutral, a singlet, from starts that the learned potential OrbMol-v2 proposed. It was relaxed in ωB97X-D3(BJ), in PySCF.", "cross_section": "The binary-encounter-Bethe (BEB) model of Kim and Rudd (Phys. Rev. A 50, 3954), a formula with no fitted constant, on the binding and kinetic energies of Hartree–Fock orbitals from PySCF 2.15.1. Those are in def2-TZVP. The level with the largest share (92%) of the orbital that ωB97X-D3(BJ)'s ion lacks is moved to ωB97M-V's vertical ionisation energy, as is any that lies above that, and the others keep Hartree–Fock's energies, which are often too deep. The rates depend strongly on those levels, so they're rougher than the peak. It's the total over all the ions that a collision gives, but leaves out excitation followed by autoionisation. Orbitals of like energies are listed together. Atoms beyond Ne have that basis uncontracted, and SBKJC core potentials, after Huo and Kim (Chem. Phys. Lett. 319, 576). Ionisation from those cores is left out.", "on_G₀W₀'s_levels": "The same sum, on ωB97X-D3(BJ)'s orbitals in that basis, with their binding energies from PySCF's G₀W₀ (density-fitted, by analytic continuation), and with no level moved. Each estimates a band of the photoelectron spectrum, without spin–orbit coupling, though beyond about 20 eV a real band often breaks up into satellites. Levels that DFT puts deeper than 40 eV only keep DFT's energies, and are marked so. A level's make-up is Löwdin's, in the free atoms' orbitals.", "dipole_and_polarisability": "ωB97M-V without its VV10 term, in PySCF, with all electrons in x2c-TZVPPall and diffuse functions. The polarisability is the electronic part alone, from the dipole in small static fields."}, "checks_against_measurements": ["On 13 measured peak cross sections of main-group molecules (etchants, CO2 and halides of Si, Ga, Ge and Sn), BEB on Hartree–Fock's levels is off by a mean of 1.54 Å² (20.6%), and it misses the limits that were set beforehand (20% in values, 50% in their differences, and 85% of those with the right sign). Its mean signed error is -9.8%, and its largest is 3.71 Å². Its differences between related molecules are 38% off, and 10 of the 11 that are clearly not zero have the right sign. On those 13, BEB on G₀W₀'s levels is off by 22.7%, and misses the limits too. On 7 more (alcohols, oxides of nitrogen and C2H2), which are too few to judge, the two are off by 12.5% and 20.6%, or 16.1% and 19.5% with a rough value for SiMe4.", "The rates, and the cross sections away from the peak, aren't checked.", "On 240 measured photoelectron bands up to 20 eV, of 50 small closed-shell molecules with no metal (matched in order), G₀W₀ is off by a mean of 0.24 eV (1.6%) and at most 1.0 eV, which passes the limit of 3% that was set beforehand. On 58 measured first bands of closed shells, many with heavy atoms, G₀W₀ is off by a mean of 0.15 eV (1.3%) and at most 0.5 eV, which passes the limit of 3% that was set beforehand. Radicals' aren't checked.", "On 16 measured polarisabilities (of hydrides, halides, three metallocenes and OsO4), ωB97M-V is off by a mean of 0.31 Å³ (3.6%), which passes the limit of 6% that was set beforehand, as do its trends. It had no case like this one, so this counts as unchecked."], "vertical_ionisation_energy_eV": {"ωB97M-V": 9.26, "PBE0-D3(BJ)": 9.12, "r²SCAN-D4": 9.06, "B2GP-PLYP-D3(BJ)": 9.27, "CCSD(T)": 9.34}, "Hartree–Fock_orbitals_[binding_eV,kinetic_eV,electrons]": [[9.3, 17.0, 2, "moved to the ionisation energy"], [11.4, 23.8, 2], [11.7, 23.1, 2], [12.0, 23.2, 2], [12.3, 20.6, 2], [12.9, 25.0, 2], [13.4, 46.0, 2], [14.7, 40.8, 2], [15.5, 33.5, 2], [16.2, 19.1, 2], [16.2, 28.2, 2], [18.7, 43.9, 2], [19.2, 37.3, 2], [19.8, 35.6, 2], [25.1, 41.9, 2], [27.5, 40.2, 2], [28.4, 14.3, 4], [39.1, 68.2, 2], [307.7, 436.0, 4], [561.4, 794.4, 2]], "BEB_cross_section_Å²": {"10 eV": 0.165, "12 eV": 0.71, "15 eV": 2.77, "20 eV": 6.61, "30 eV": 12.0, "50 eV": 16.3, "70 eV": 17.1, "100 eV": 16.4, "200 eV": 12.8, "500 eV": 7.38, "1000 eV": 4.45}, "its_peak": {"eV": 70, "Å²": 17.1}, "BEB_rate_coefficient_for_Maxwellian_electrons_m³_per_s": {"kT = 2 eV": {"value": 4.7e-16, "with_the_methods'_highest_and_lowest_ionisation_energies": [4.5e-16, 5.1e-16]}, "kT = 3 eV": {"value": 3.7e-15, "with_the_methods'_highest_and_lowest_ionisation_energies": [3.7e-15, 3.9e-15]}, "kT = 5 eV": {"value": 2.4e-14, "with_the_methods'_highest_and_lowest_ionisation_energies": [2.4e-14, 2.5e-14]}, "kT = 10 eV": {"value": 1.2e-13, "with_the_methods'_highest_and_lowest_ionisation_energies": [1.2e-13, 1.2e-13]}}, "on_G₀W₀'s_levels": {"G₀W₀_levels_[binding_eV,kinetic_eV,electrons,make-up]": [[9.3, 18.9, 2, "43% Cl 3p, 31% Sn 5s"], [10.7, 24.0, 2, "99% Cl 3p"], [10.9, 23.3, 2, "98% Cl 3p"], [11.2, 26.2, 2, "86% Cl 3p"], [11.5, 20.5, 2, "87% Cl 3p"], [11.9, 47.7, 2, "49% O 2p, 20% Cl 3p"], [12.3, 24.7, 2, "74% Cl 3p"], [13.6, 43.8, 2, "36% O 2p, 22% C 2p"], [14.7, 33.6, 2, "54% C 2p, 35% H 1s"], [15.2, 17.7, 2, "36% Sn 5s, 33% Cl 3p"], [15.3, 28.9, 2, "60% C 2p, 36% H 1s"], [17.4, 45.0, 2, "40% C 2p, 37% O 2p"], [17.5, 35.0, 2, "45% C 2p, 30% O 2p"], [18.0, 33.2, 2, "34% O 2p, 32% C 2p"], [22.5, 43.1, 2, "35% H 1s, 34% C 2s"], [23.6, 16.8, 2, "84% Cl 3s"], [24.0, 13.8, 2, "84% Cl 3s"], [24.5, 40.0, 2, "42% C 2s, 25% H 1s"], [33.3, 68.4, 2, "61% O 2s"], [281.6, 435.5, 4, "99% C 1s", "DFT's"], [525.0, 793.8, 2, "100% O 1s", "DFT's"]], "BEB_cross_section_Å²": {"10 eV": 0.139, "12 eV": 1.03, "15 eV": 3.58, "20 eV": 8.02, "30 eV": 14.0, "50 eV": 18.5, "70 eV": 19.2, "100 eV": 18.3, "200 eV": 14.1, "500 eV": 8.1, "1000 eV": 4.87}, "its_peak": {"eV": 68, "Å²": 19.2}, "BEB_rate_coefficient_for_Maxwellian_electrons_m³_per_s": {"kT = 2 eV": 5.9e-16, "kT = 3 eV": 4.7e-15, "kT = 5 eV": 2.9e-14, "kT = 10 eV": 1.4e-13}, "agreement": "Its first level, at 9.33 eV, is 1% above ωB97M-V's vertical ionisation energy. Its peak is 13% above that on Hartree–Fock's levels, and its rate at kT = 3 eV is 25% above theirs."}, "in_ωB97M-V": {"dipole_moment_D": 4.99, "mean_polarisability_Å³": 15.2}, "atoms_in_ωB97X-D3(BJ)_Å": "Sn 0.000 0.000 0.000; Cl 2.297 -0.477 -0.408; Cl -0.647 -2.192 0.718; C 1.466 -0.420 2.929; O 0.493 0.404 2.270; C -0.711 0.521 3.032; H 2.348 -0.440 2.294; H 1.072 -1.432 3.051; H 1.702 0.022 3.900; H -1.393 1.157 2.467; H -0.488 0.989 3.994; H -1.161 -0.464 3.182", "run_times": ["ωB97X-D3(BJ) relaxations of a neutral species, with its vibrations, and its single points in four functionals and with spin–orbit coupling, and its ions at that structure, its Hartree–Fock orbitals and its dipole in small fields, in PySCF (12 atoms): 561 s on 8 vCPUs (Intel Xeon).", "ωB97X-D3(BJ) single points of a neutral and its cation, with the neutral's Hartree–Fock orbitals and G0W0 levels, in PySCF (12 atoms): 85 s on 8 vCPUs (Intel Xeon)."]}